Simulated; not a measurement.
{"material": "amorphous SiO₂/largely crystalline HfO₂ with an oxide layer of 75% Ti and 25% Be", "family": "dipole layers between amorphous silica and largely crystalline hafnia", "design": {"dopant": "Ti", "codopant": "Be", "share": 25}, "added_cations_1e14_per_cm2": {"Be": 1.81, "Ti": 5.44}, "method": "Learned potentials made this structure. NEP89 quenched the two films, and PET-MAD relaxed them, and then, with every mass set to 25 u, melted the middle of the stack at 5000 K, held it at 3200 K for 4.5 ps, cooled it to 1400 K in 9 ps and then to 100 K, and relaxed it. r²SCAN at 500 eV (PAW, Γ point, dipole correction) then relaxed it for up to 12 steps, towards 0.12 eV/Å. Atoms tagged 0 stayed where the potentials put them, and those tagged 2 moved as one body. The undoped stacks' and crystalline oxides' values were calculated beforehand in the DFT code, with the same PAW files. A threshold shift is the vacuum step of a blank, which is the same stack with a layer of HfO₂, less this stack's.", "check_against_measurements": "This method missed its check: for six elements, differences between mean shifts were 0.32 V off, where 0.25 was allowed and predicting no change gives 0.44. That supports a large change's direction, and not its size. The other quantities are unchecked. No measured shift was compared for Be. Measured with Ti alone, in other stacks: about +0.25 V for 1 nm of its oxide (Maeng et al., Applied Physics Letters 96, 082905, 2010).", "limits": "There is no silicon channel, gate metal or fixed charge, and the layer was put at the interface by hand. The potentials have no explicit long-range electrostatics. PET-MAD's energies favour large dipoles more than r²SCAN's do, so it probably exaggerates differences between layers. The slab's free faces can set its gap. The melt's height is fixed by an assumed volume for each oxide, which the added thickness mostly repeats.", "note": "This is one small glass. Its step scatters from glass to glass by 0.6 to 1.2 V, depending on the layer, so only the mean of many is a prediction. A state's shares are as the DFT code divides it among the atoms, and another division would give other shares.", "zero_of_the_shifts": "The blank only adds HfO₂ to HfO₂, which should shift nothing, yet its vacuum step lies 0.26 ± 0.05 V from that of the stack with no layer, for an unknown cause. So the zero of these shifts is unsure by about that much, and those from the blank were mostly more negative than the measured ones. This layer's mean shift is negative from the blank and positive from the stack with no layer, so the calculation doesn't show which way it moves a threshold.", "threshold_shift_of_all_cells_V": {"mean": -0.066, "standard_error": 0.066, "cells": 126, "mean_from_the_stack_with_no_layer": 0.199}, "r2SCAN": {"vacuum_step_hafnia_less_silica_eV": -0.858, "slab_gap_eV": 2.963, "highest_filled_state_shares": {"O": 0.96, "Si": 0.0, "Hf": 0.04, "Ti": 0.0, "Be": 0.0}, "lowest_empty_state_shares": {"O": 0.19, "Si": 0.0, "Hf": 0.02, "Ti": 0.79, "Be": 0.0}, "threshold_shift_V": -0.983, "largest_force_left_eV_per_angstrom": 0.075, "dopants": {"Be": {"effective_coordination_number": 2.53, "oxygen_bond_angstrom": 1.508, "share_of_its_oxygens_on_Si": 0.2, "share_of_its_oxygens_on_Hf": 0.4}, "Ti": {"effective_coordination_number": 4.11, "oxygen_bond_angstrom": 1.855, "share_of_its_oxygens_on_Si": 0.29, "share_of_its_oxygens_on_Hf": 0.67}}, "Si_O_Si_bridges": 43, "oxygens_on_one_Si": 10, "O_O_bonds": 0}, "structure_from_the_learned_potentials": {"cell_angstrom": [10.5, 10.5, 29.0], "elements": "O Si O Si O O Si Si O Si O Si O O O O Si O O O O Si Si O O O Si O O O O O Si O O O O Si O O O O Si O O Si Si Si O O O Si O O Si O O O O O O Si Si O O O O O Si Si Si Si O Hf O O Hf O O O Hf Hf O O O Hf O Hf O Hf O O Hf O O O O Hf O O O O O Hf Hf O O Hf Hf O O Hf Hf O Hf O O Hf O O O O O O O O Hf O Hf O Hf O O O O O O Hf O O O Hf Hf Hf O Ti O Be Ti Be O Ti Ti O O Ti O O O O Ti O O O O O", "tags": "0011100001111100010101111001100101010111011010111111001101100000000000111122222221121211112122221211111121212222222221211112222111221212111121111111111111111111111111", "positions_angstrom": [[10.264, 2.8, 5.557], [2.263, 7.018, 7.101], [4.618, 5.506, 12.001], [5.856, 1.169, 14.694], [1.988, 6.041, 11.078], [3.798, 2.827, 8.346], [10.419, 5.594, 7.596], [8.931, 3.667, 6.065], [3.517, 6.931, 6.098], [6.056, 6.174, 11.66], [5.932, 2.002, 9.821], [4.291, 2.352, 9.813], [8.196, 3.443, 12.054], [3.876, 8.088, 10.557], [2.628, 7.058, 8.682], [5.298, 7.05, 7.922], [6.586, 6.3, 8.514], [0.277, 10.328, 13.775], [7.691, 7.498, 8.579], [9.263, 6.613, 10.76], [1.378, 5.684, 6.918], [0.737, 0.799, 12.573], [4.83, 8.779, 11.642], [9.248, 2.382, 10.003], [0.523, 0.196, 11.081], [4.754, 1.205, 6.405], [3.985, 2.627, 6.742], [5.963, 9.873, 11.025], [5.614, 2.438, 15.674], [5.816, 10.239, 8.375], [1.142, 0.468, 6.187], [5.908, 7.706, 12.108], [9.658, 3.0, 8.627], [3.863, 9.39, 12.752], [2.437, 2.69, 6.193], [2.325, 1.095, 12.711], [10.167, 6.987, 8.373], [7.274, 4.1, 13.156], [3.849, 3.249, 11.054], [3.065, 0.094, 15.01], [7.506, 3.908, 5.279], [1.192, 8.272, 10.63], [5.547, 0.406, 9.813], [3.308, 9.922, 7.497], [10.287, 2.091, 12.493], [5.055, 7.336, 6.335], [0.405, 9.56, 9.999], [9.072, 7.523, 9.43], [6.352, 5.873, 10.078], [8.033, 0.834, 11.638], [9.362, 9.082, 9.788], [4.353, 3.97, 12.423], [1.452, 8.335, 6.593], [1.031, 9.946, 8.593], [2.483, 7.331, 10.239], [3.935, 0.744, 10.025], [5.306, 8.948, 6.111], [3.287, 3.829, 13.624], [7.176, 5.647, 12.701], [5.923, 6.235, 5.469], [10.247, 4.506, 8.779], [1.723, 9.815, 7.172], [6.281, 4.722, 6.04], [6.855, 5.044, 7.53], [4.933, 3.802, 6.112], [8.547, 2.899, 7.448], [9.44, 5.187, 6.375], [0.447, 2.175, 8.042], [0.943, 2.064, 6.472], [4.836, 10.209, 7.069], [3.484, 0.29, 13.486], [8.941, 2.121, 11.565], [0.248, 4.932, 12.904], [9.633, 8.817, 14.219], [0.594, 6.338, 23.657], [0.589, 8.78, 23.719], [9.344, 2.392, 23.296], [2.34, 6.387, 21.699], [4.089, 6.337, 23.656], [2.341, 1.14, 21.715], [2.34, 7.633, 23.288], [2.369, 4.246, 18.965], [7.503, 1.126, 14.748], [9.34, 9.112, 21.906], [4.382, 0.974, 17.782], [5.843, 2.392, 23.296], [4.081, 10.238, 20.091], [2.771, 1.046, 19.307], [9.391, 5.9, 18.201], [2.548, 7.094, 19.698], [5.837, 6.391, 21.698], [9.202, 8.972, 18.654], [0.593, 4.975, 22.181], [2.341, 3.858, 21.899], [7.592, 8.78, 23.721], [0.591, 3.537, 23.715], [0.681, 0.071, 19.843], [9.341, 7.636, 23.289], [5.578, 10.246, 15.462], [7.636, 0.754, 17.544], [8.349, 8.969, 12.826], [5.299, 4.93, 18.025], [9.242, 2.517, 19.434], [9.171, 7.188, 19.614], [4.091, 10.226, 22.197], [2.019, 0.334, 17.469], [9.344, 6.388, 21.702], [8.65, 4.079, 18.524], [7.592, 10.228, 22.199], [5.842, 3.862, 21.902], [7.592, 1.095, 23.674], [2.342, 2.39, 23.297], [0.591, 10.227, 22.198], [9.345, 3.858, 21.897], [7.594, 4.974, 22.178], [0.594, 1.093, 23.673], [4.089, 8.778, 23.717], [4.997, 2.978, 17.561], [4.092, 1.092, 23.672], [1.311, 2.578, 18.488], [3.814, 5.297, 20.11], [3.777, 2.794, 19.353], [7.547, 5.002, 20.0], [5.842, 9.116, 21.909], [7.595, 3.537, 23.712], [5.842, 1.144, 21.715], [5.84, 7.634, 23.288], [0.223, 7.249, 13.501], [3.81, 9.8, 16.656], [8.383, 8.892, 15.777], [4.091, 4.974, 22.18], [2.34, 9.113, 21.906], [7.444, 10.323, 20.125], [9.342, 1.139, 21.716], [2.38, 5.999, 17.962], [7.589, 6.34, 23.652], [3.251, 3.705, 16.756], [0.648, 9.264, 18.04], [0.95, 5.047, 20.046], [0.662, 8.217, 16.252], [4.09, 3.535, 23.713], [5.748, 6.009, 19.563], [9.12, 0.592, 19.326], [5.829, 9.234, 19.556], [5.787, 3.461, 12.993], [2.148, 7.142, 16.42], [10.076, 0.46, 17.377], [7.701, 9.945, 11.922], [0.275, 6.28, 11.797], [0.568, 5.84, 14.105], [4.508, 7.675, 19.707], [7.135, 9.888, 16.544], [0.628, 1.857, 16.958], [9.505, 2.999, 16.725], [1.263, 2.476, 15.345], [2.374, 3.863, 15.174], [7.096, 3.325, 17.51], [3.522, 7.902, 15.71], [4.901, 1.123, 13.397], [0.671, 7.812, 19.63], [7.862, 2.599, 15.954], [5.748, 9.069, 17.584], [7.814, 3.903, 14.673], [2.622, 8.493, 18.021], [1.533, 5.561, 15.292], [7.114, 7.591, 19.565]]}, "structure_after_r2SCAN": {"cell_angstrom": [10.5, 10.5, 29.0], "elements": "O Si O Si O O Si Si O Si O Si O O O O Si O O O O Si Si O O O Si O O O O O Si O O O O Si O O O O Si O O Si Si Si O O O Si O O Si O O O O O O Si Si O O O O O Si Si Si Si O Hf O O Hf O O O Hf Hf O O O Hf O Hf O Hf O O Hf O O O O Hf O O O O O Hf Hf O O Hf Hf O O Hf Hf O Hf O O Hf O O O O O O O O Hf O Hf O Hf O O O O O O Hf O O O Hf Hf Hf O Ti O Be Ti Be O Ti Ti O O Ti O O O O Ti O O O O O", "tags": "0011100001111100010101111001100101010111011010111111001101100000000000111122222221121211112122221211111121212222222221211112222111221212111121111111111111111111111111", "positions_angstrom": [[10.264, 2.8, 5.557], [2.263, 7.018, 7.101], [4.564, 5.533, 11.972], [5.696, 1.246, 14.635], [1.961, 6.075, 11.075], [3.798, 2.827, 8.346], [10.419, 5.594, 7.596], [8.931, 3.667, 6.065], [3.517, 6.931, 6.098], [6.004, 6.212, 11.665], [5.894, 2.007, 9.831], [4.256, 2.355, 9.82], [8.133, 3.52, 12.018], [3.845, 8.125, 10.543], [2.628, 7.058, 8.682], [5.298, 7.05, 7.922], [6.586, 6.3, 8.514], [0.175, 10.357, 13.749], [7.691, 7.498, 8.579], [9.228, 6.619, 10.747], [1.378, 5.684, 6.918], [0.621, 0.834, 12.549], [4.769, 8.81, 11.656], [9.212, 2.394, 9.995], [0.403, 0.232, 11.059], [4.754, 1.205, 6.405], [3.985, 2.627, 6.742], [5.91, 9.891, 11.034], [5.426, 2.49, 15.634], [5.816, 10.239, 8.375], [1.142, 0.468, 6.187], [5.828, 7.735, 12.151], [9.658, 3.0, 8.627], [3.778, 9.428, 12.742], [2.437, 2.69, 6.193], [2.21, 1.13, 12.63], [10.167, 6.987, 8.373], [7.206, 4.139, 13.147], [3.792, 3.262, 11.04], [2.89, 0.17, 14.944], [7.506, 3.908, 5.279], [1.177, 8.312, 10.624], [5.512, 0.413, 9.809], [3.308, 9.922, 7.497], [10.189, 2.136, 12.489], [5.055, 7.336, 6.335], [0.371, 9.582, 9.988], [9.067, 7.53, 9.42], [6.332, 5.909, 10.086], [7.932, 0.898, 11.631], [9.344, 9.089, 9.753], [4.291, 4.001, 12.405], [1.452, 8.335, 6.593], [1.031, 9.946, 8.593], [2.458, 7.36, 10.234], [3.897, 0.744, 10.007], [5.306, 8.948, 6.111], [3.212, 3.87, 13.593], [7.108, 5.693, 12.719], [5.923, 6.235, 5.469], [10.247, 4.506, 8.779], [1.723, 9.815, 7.172], [6.281, 4.722, 6.04], [6.855, 5.044, 7.53], [4.933, 3.802, 6.112], [8.547, 2.899, 7.448], [9.44, 5.187, 6.375], [0.447, 2.175, 8.042], [0.943, 2.064, 6.472], [4.836, 10.209, 7.069], [3.357, 0.34, 13.431], [8.853, 2.177, 11.553], [0.206, 4.926, 12.879], [9.537, 8.839, 14.191], [0.302, 6.386, 23.549], [0.297, 8.828, 23.61], [9.052, 2.44, 23.188], [2.048, 6.435, 21.59], [3.798, 6.385, 23.547], [2.049, 1.188, 21.606], [2.048, 7.681, 23.179], [2.125, 4.312, 18.864], [7.33, 1.203, 14.681], [9.048, 9.16, 21.797], [4.181, 1.022, 17.745], [5.551, 2.44, 23.188], [3.778, 10.271, 19.998], [2.508, 1.123, 19.238], [9.101, 6.046, 18.111], [2.278, 7.174, 19.608], [5.546, 6.439, 21.589], [8.923, 9.074, 18.518], [0.301, 5.022, 22.072], [2.049, 3.906, 21.791], [7.3, 8.828, 23.612], [0.3, 3.584, 23.606], [0.407, 0.139, 19.739], [9.049, 7.684, 23.18], [5.391, 10.32, 15.394], [7.424, 0.898, 17.392], [8.304, 9.007, 12.752], [5.007, 4.992, 17.937], [8.961, 2.596, 19.381], [8.89, 7.313, 19.526], [3.799, 10.274, 22.088], [1.801, 0.402, 17.382], [9.052, 6.436, 21.593], [8.455, 4.184, 18.462], [7.3, 10.276, 22.09], [5.551, 3.91, 21.793], [7.3, 1.142, 23.565], [2.05, 2.437, 23.188], [0.299, 10.274, 22.089], [9.053, 3.906, 21.789], [7.303, 5.022, 22.07], [0.303, 1.14, 23.565], [3.797, 8.826, 23.608], [4.792, 3.031, 17.509], [3.8, 1.14, 23.564], [1.063, 2.633, 18.415], [3.535, 5.371, 20.012], [3.522, 2.86, 19.283], [7.262, 5.059, 19.897], [5.55, 9.164, 21.801], [7.303, 3.585, 23.603], [5.55, 1.192, 21.606], [5.548, 7.682, 23.179], [0.106, 7.258, 13.451], [3.61, 9.873, 16.591], [8.185, 8.969, 15.658], [3.799, 5.022, 22.071], [2.048, 9.16, 21.797], [7.173, 10.402, 20.009], [9.05, 1.186, 21.607], [2.12, 6.076, 17.876], [7.298, 6.387, 23.543], [3.022, 3.724, 16.688], [0.394, 9.344, 17.938], [0.657, 5.078, 19.919], [0.437, 8.292, 16.132], [3.799, 3.583, 23.604], [5.478, 6.083, 19.461], [8.861, 0.684, 19.238], [5.551, 9.316, 19.466], [5.728, 3.485, 12.958], [1.941, 7.22, 16.344], [9.856, 0.544, 17.262], [7.614, 10.001, 11.9], [0.24, 6.278, 11.778], [0.434, 5.865, 14.069], [4.239, 7.743, 19.585], [6.951, 9.947, 16.463], [0.441, 1.918, 16.861], [9.319, 3.088, 16.714], [1.043, 2.552, 15.224], [2.195, 3.908, 15.091], [6.89, 3.45, 17.459], [3.332, 7.978, 15.66], [4.749, 1.199, 13.333], [0.399, 7.9, 19.528], [7.681, 2.63, 15.963], [5.551, 9.144, 17.497], [7.711, 3.937, 14.663], [2.359, 8.568, 17.933], [1.378, 5.61, 15.252], [6.837, 7.678, 19.497]]}, "run_times": ["melt and quench of 2 cells with the learned potential PET-MAD, 64 runs (166 atoms): 2,324 to 5,666 s each on 4 vCPUs (AMD EPYC, Intel Xeon).", "r²SCAN relaxation, 128 runs (166 atoms): 115 to 806 s each on 16 vCPUs (AMD EPYC, Intel Xeon).", "HSE06 single point, 4 runs (166 atoms): 637 to 804 s each on 16 vCPUs (AMD EPYC, Intel Xeon)."]}